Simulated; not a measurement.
{"formula": "KCuZrSe3", "space_group": "Cmcm", "property": "point defect", "of": {"defect": "Ba on K's site"}, "method": {"name": "r²SCAN supercell at one k-point, searched from several starting structures in PBEsol, corrected for its size, and set against HSE06's band edges", "program": "VASP 6.6.1, with our DFT code for the band edges and the permittivity, and pydefect 0.10.1 for the correction"}, "notes": ["Only the nearest neighbours are listed, so longer bonds may be left out.", "The remaining notes are on the crystal's structure and ground state.", "r²SCAN puts Cu's and Ag's filled d levels too high, so such a compound's gap is typically 0.6 to 1.1 eV too narrow, and can close."], "caution": "Some of these results are doubtful; see the notes after them.", "values": {"host_band_gap_eV": 1.01, "stable_charges": [1, 0], "transition_levels": [{"charges": "+1/0", "above_valence_band_eV": 1.01, "below_conduction_band_eV": 0.0, "kind": "shallow donor"}], "formation_energy_with_fermi_level_at_valence_band_top_eV": {"+1": -0.48, "0": 0.53}, "formation_energy_with_fermi_level_in_mid_gap_eV": 0.03, "growth_for_these_energies": {"favours_the_defect": "most", "chemical_potentials_from_elements_at_0_K_eV": {"Ba": -3.51, "K": -1.73}, "in_equilibrium_with": ["elemental Cu", "solid BaZrSe₃ from the Materials Project"]}}, "structure": {"cell": {"a": 3.898, "b": 14.682, "c": 10.206}, "sites": [["K", "4c", 0, 0.2519, 0.25], ["Cu", "4c", 0, 0.5328, 0.25], ["Zr", "4a", 0, 0, 0], ["Se", "4c", 0, 0.9328, 0.25], ["Se", "8f", 0, 0.3765, 0.5541]], "relaxed_in": "r²SCAN", "starting_structure": "a calculated one from the Materials Project"}, "ground_state": {"method": "r²SCAN", "program": "our DFT code", "energy_above_hull_meV_per_atom": 0, "magnetic_order": "none"}, "notes_on_the_results": {"notes": ["Charges from +1 to −1 were calculated, in a supercell of 60 atoms whose images lie 10.2 Å apart. There, at one mean-value k-point, away from Γ, VASP relaxed ten defect structures with PBEsol, and then, with r²SCAN, the best at each charge that the defect held. A relaxation stops, often at its first step in the second functional, once it is predicted to gain under 4 meV more in the first or 8 meV in the second, and that gain is counted. One that runs out of steps may have up to 50 meV left. The size correction (after Kumagai and Oba) uses a static permittivity of 8 to 137 by axis, from our DFT code's perturbation theory with r²SCAN. That functional gives this crystal a direct gap of only 0.51 eV, so the permittivity is a rough one, from a coarse k-mesh that avoids the points of high symmetry.", "Aligned by the mean electrostatic potential, HSE06's valence-band top lies 0.39 eV below r²SCAN's, and its conduction-band bottom 0.11 eV above r²SCAN's, whose gap is 0.51 eV with the supercell's settings. Unless it is said below, a deep level stays put while those edges move, so its depth changes by that edge's shift.", "The level (+1/0) is shallow: no deeper state of its electron was found by a search that began in PBEsol, and a hydrogen-like model with a calculated band mass of 0.58 free-electron masses binds it by under 0.01 eV.", "At a charge of +1, it has 8 Se at 3.28 to 3.55 Å, 2 Cu at 3.72 Å and 2 K at 4.02 Å, where K had 8 Se at 3.29 to 3.60 Å, 2 Cu at 3.76 Å and 2 K at 3.90 Å.", "At a charge of −1 the extra electrons spread widely from each of the search's usual starting structures that settled in PBEsol, whose conduction band lies too low. So four distorted starting structures were relaxed again at a k-point where that band lies 0.36 eV higher. None gave a settled structure with those electrons localised in the gap. A DX centre isn't ruled out.", "With the Fermi level less than 0.48 eV above the valence-band top its energy is below zero, so it would form until it had pushed the Fermi level back."], "on_the_method": {"known_error": "Twenty donors' levels were 0.15 eV from measured ones on average, but the seven deeper than 0.1 eV were 0.4 off and the worst 1.4; formation energies were 0.5 eV off for Schottky and Frenkel pairs, nearly all in halides, and a like calculation of neutral oxygen vacancies was 0.8 eV off."}}, "run_times": {"this_property": ["Our DFT code, r²SCAN single point (12 atoms, 48 k-points): 15 s on 4 vCPUs (Intel Xeon Platinum 8488C).", "Our DFT code, HSE06 single point with band energies (12 atoms, 81 k-points, bands at 3 k-points): 5.0 min on 16 vCPUs (Intel Xeon).", "Our DFT code, r²SCAN single point with band energies (12 atoms, 81 k-points, bands at 4 k-points): 9 s on 4 vCPUs (AMD EPYC).", "Our DFT code, r²SCAN DFPT permittivity and Born charges with their ground state (12 atoms, 48 k-points): 2.6 min on 16 vCPUs (AMD EPYC).", "Our DFT code, r²SCAN DFPT Γ-point phonons with their ground state (12 atoms, 48 k-points): 41 min on 16 vCPUs (Intel Xeon).", "pydefect, finite-size charge corrections, 9 runs: 2 to 4 s each on 4 vCPUs (AMD EPYC), summing to 29 s.", "Its runs, timed or not, include those on the perfect crystal, and any on an element, but not those behind its hull of competing phases."]}}